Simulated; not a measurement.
{"formula": "Mg3Sn", "space_group": "P6_3/mmc", "property": "Mössbauer parameters", "of": {"nucleus": "119Sn"}, "method": {"name": "r²SCAN", "program": "dft", "known_error": "In our tests its isomer shifts missed 27 measured ones by 0.12 mm/s on average, and its splittings were typically a quarter off, and too large for tin(II)."}, "notes": ["The parameters are for atoms at rest. Velocities are for the γ ray of 23.87 keV. The splitting has the sign of eQVzz, for the excited level's tabulated quadrupole moment Q of −132 mb (Stone, IAEA, INDC(NDS)-0833, 2021).", "The isomer shift is against CaSnO₃ or SnO₂, from the density at the nucleus by a straight line that is fitted to the measured shifts of 27 sites. How well it ranks similar crystals hasn't been tested.", "Spin–orbit coupling is left out, which can move the gradients at and beside Sn. In our tests it moved some heavy elements' by next to nothing, and Bi's in Bi₂Se₃ by over half.", "The remaining notes are on the crystal's structure and ground state.", "A real form can lie above another if it is made at high pressure or temperature. DFT can also misrank two forms, as r²SCAN puts rutile above anatase, and hcp Co above bcc."], "caution": "The crystal's structure or ground state is in some doubt; see the notes after the results.", "structure": {"cell": {"a": 6.28, "c": 5.194}, "sites": [["Mg", "6h", 0.8342, 0.6684, 0.25], ["Sn", "2c", "1/3", "2/3", 0.25]], "relaxed_in": "r²SCAN", "starting_structure": "a calculated one from the Materials Project"}, "values": {"sites": {"Sn": {"isomer_shift_mm_per_s": 2.1, "quadrupole_splitting_mm_per_s": -0.16, "Vzz_1e21_V_per_m2": 1.93, "asymmetry": 0, "Vzz_axis": "along c"}}}, "ground_state": {"method": "r²SCAN", "program": "dft", "energy_above_hull_meV_per_atom": 83, "magnetic_order": "none"}, "notes_on_the_results": {"notes": ["By Löwdin's projections, Sn's valence shell holds 1.81 s and 4.20 p electrons, of which the p orbital along the axis of Vzz holds 1.39 electrons, and the two across it 1.40 each on average. These counts move charge from anions to cations, so they compare only between sites with like neighbours, and to about 0.03 electron. In our tests an imbalance of under 0.2 electron followed the gradient poorly. In a few test crystals an s electron was worth about +3.6 mm/s of shift, and a p electron −0.4.", "The remaining notes are on the crystal's structure and ground state.", "Another structure of this formula, one from the Materials Project in space group Pm-3m, lies 32 meV per atom below the crystal."]}, "run_times": {"this_property": ["r²SCAN single point with electric field gradients (8 atoms, 2,704 k-points): 5 s on 16 vCPUs (AMD EPYC).", "r²SCAN single point with electric field gradients (8 atoms, 1,200 k-points): 12 s on 4 vCPUs (AMD EPYC).", "r²SCAN single point (8 atoms, 640 k-points): 8 s on 4 vCPUs (AMD EPYC).", "Together these used 2.7 vCPU-minutes."]}}